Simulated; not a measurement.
{"material": "amorphous SiO₂/largely crystalline HfO₂ with an oxide layer of Al, at 3.6×10¹⁴ cations/cm²", "family": "thinner and thicker dipole layers between amorphous silica and largely crystalline hafnia", "design": {"dopant": "Al", "codopant": null, "share": 50, "cations": 4}, "added_cations_1e14_per_cm2": {"Al": 3.63}, "method": "Learned potentials made this structure. NEP89 quenched the two films, and PET-MAD relaxed them, and then, with every mass set to 25 u, melted the middle of the stack at 5000 K, held it at 3200 K for 4.5 ps, cooled it to 1400 K in 9 ps and then to 100 K, and relaxed it. r²SCAN at 500 eV (PAW, Γ point, dipole correction) then relaxed it for up to 12 steps, towards 0.12 eV/Å. Atoms tagged 0 stayed where the potentials put them, and those tagged 2 moved as one body. The undoped stacks' and crystalline oxides' values were calculated beforehand in the DFT code, with the same PAW files. A threshold shift is the vacuum step of a blank, which is the same stack with a layer of HfO₂, less this stack's. The blank's layer has as many cations as this one. What HSE06 adds to the blank is taken from a blank with eight. No cell was tested for whether bonds still join the silica to the hafnia.", "check_against_measurements": "At this dose the method failed its check. With La, Al and Y, mean shifts from the blank were 0.165 V off, where predicting no shift gives 0.166, though the three came out in the measured order. From the stack with no layer, which wasn't the check's zero, they were 0.05 V off. The measured values were interpolated or scaled from other doses, and the other elements and quantities are unchecked at this one. Measured with Al alone, in other stacks: +40 mV for each 10¹⁴/cm² (Suarez-Segovia et al., IEEE Electron Device Letters), and +0.12 V for 0.56 nm of its oxide (Zheng et al., IEEE Transactions on Electron Devices, 2022).", "limits": "There is no silicon channel, gate metal or fixed charge, and the layer was put at the interface by hand. The potentials have no explicit long-range electrostatics. PET-MAD's energies favour large dipoles more than r²SCAN's do, so it probably exaggerates differences between layers. The slab's free faces can set its gap. The melt's height is fixed by an assumed volume for each oxide, which the added thickness mostly repeats.", "note": "This is one small glass. Its step scatters from glass to glass by 0.6 to 1.2 V, depending on the layer, so only the mean of many is a prediction. A state's shares are as the DFT code divides it among the atoms, and another division would give other shares.", "zero_of_the_shifts": "The blank only adds HfO₂ to HfO₂, which should shift nothing, yet its vacuum step lies 0.21 ± 0.05 V from that of the stack with no layer, for an unknown cause. So the zero of these shifts is unsure by about that much, and those from the blank were mostly more negative than the measured ones.", "threshold_shift_of_all_cells_V": {"mean": 0.254, "standard_error": 0.081, "cells": 128, "mean_from_the_stack_with_no_layer": 0.468}, "r2SCAN": {"vacuum_step_hafnia_less_silica_eV": -1.741, "slab_gap_eV": 4.066, "highest_filled_state_shares": {"Si": 0.0, "O": 0.95, "Hf": 0.04, "Al": 0.01}, "lowest_empty_state_shares": {"Si": 0.0, "O": 0.41, "Hf": 0.59, "Al": 0.0}, "threshold_shift_V": 0.196, "largest_force_left_eV_per_angstrom": 0.11, "dopants": {"Al": {"effective_coordination_number": 3.97, "oxygen_bond_angstrom": 1.777, "share_of_its_oxygens_on_Si": 0.14, "share_of_its_oxygens_on_Hf": 0.86}}, "Si_O_Si_bridges": 44, "oxygens_on_one_Si": 8, "O_O_bonds": 0}, "structure_from_the_learned_potentials": {"cell_angstrom": [10.5, 10.5, 28.0], "elements": "Si O Si Si Si O O O O Si O O Si O O O O O Si O O Si O O Si Si O Si O Si O O O O Si O O Si O Si O O O Si Si O Si Si Si O Si O O O Si O O O O O O O O Si O O O O O Si O O O Hf Hf Hf Hf Hf Hf O Hf O Hf O O O O O Hf Hf O O O O Hf O O O Hf O O O O O Hf O O O O Hf Hf Hf Hf O O O O O O O O Hf O Hf O O O Hf O O O O Hf O O O O Hf O Hf O O Hf O O O Al O O O Al Al O Al", "tags": "1111011000111011111000110010011000100100011110010011110001100100001101111212212111112121222112222111121212112122121122111121122111221122222212221111111111", "positions_angstrom": [[7.305, 8.892, 14.083], [6.688, 9.265, 12.624], [5.588, 9.018, 11.501], [2.644, 7.857, 9.543], [8.864, 7.868, 6.601], [10.242, 2.313, 12.07], [0.127, 7.363, 12.656], [5.533, 2.681, 6.938], [7.373, 4.471, 6.298], [2.384, 2.802, 9.154], [2.525, 6.755, 13.282], [9.242, 4.123, 10.559], [5.118, 4.478, 11.877], [10.433, 10.126, 8.829], [5.142, 10.444, 10.853], [8.855, 1.154, 10.108], [8.876, 8.068, 10.761], [3.218, 1.595, 9.912], [7.744, 7.557, 9.684], [9.747, 3.645, 5.65], [7.304, 3.575, 8.742], [9.928, 2.061, 6.03], [5.993, 5.549, 12.708], [9.704, 10.113, 12.144], [4.35, 5.27, 9.058], [6.373, 3.944, 7.449], [1.948, 7.296, 10.869], [0.784, 9.171, 7.817], [3.167, 4.187, 8.939], [1.386, 6.487, 12.103], [0.868, 4.96, 11.858], [6.188, 0.344, 5.92], [8.029, 0.079, 7.765], [1.421, 7.861, 8.503], [0.141, 3.635, 11.187], [2.064, 2.247, 7.691], [4.922, 0.519, 8.272], [6.456, 2.215, 13.113], [10.311, 8.581, 6.68], [8.949, 4.845, 6.431], [3.718, 6.763, 9.138], [8.664, 8.118, 13.6], [6.457, 7.763, 14.899], [8.445, 4.616, 9.269], [4.103, 0.256, 9.649], [1.906, 10.106, 7.134], [2.13, 1.106, 6.557], [9.147, 1.116, 11.724], [5.07, 1.144, 6.772], [5.334, 5.141, 7.79], [3.26, 8.243, 13.612], [4.297, 8.416, 12.344], [3.216, 9.369, 9.617], [7.69, 5.955, 9.745], [7.746, 10.481, 6.159], [3.649, 1.097, 5.974], [9.071, 6.394, 5.926], [5.194, 4.953, 10.355], [5.666, 2.929, 11.902], [9.815, 1.931, 7.659], [0.899, 1.515, 5.559], [5.623, 1.181, 14.119], [9.45, 4.824, 7.988], [9.256, 0.728, 8.598], [8.181, 7.773, 8.086], [7.981, 8.925, 5.72], [3.614, 4.449, 12.447], [7.777, 1.471, 12.513], [8.751, 1.072, 5.442], [9.457, 8.492, 12.225], [6.314, 8.164, 10.261], [1.074, 3.1, 10.003], [1.624, 9.283, 17.959], [7.083, 9.134, 22.129], [3.132, 4.693, 14.35], [8.833, 6.55, 21.03], [5.331, 1.298, 21.027], [5.231, 7.402, 16.53], [5.331, 6.547, 21.031], [6.905, 7.836, 17.784], [7.13, 5.688, 18.422], [6.825, 3.384, 14.17], [10.31, 6.204, 15.03], [2.075, 9.348, 13.791], [1.83, 10.429, 22.498], [9.432, 9.33, 18.293], [0.086, 5.141, 20.551], [1.508, 6.46, 18.883], [0.082, 9.136, 22.13], [1.831, 6.548, 21.034], [0.079, 10.39, 20.546], [1.906, 1.15, 18.941], [2.68, 4.165, 18.123], [3.58, 10.386, 20.543], [0.082, 3.884, 22.132], [7.083, 2.411, 20.74], [1.83, 2.735, 22.555], [5.097, 6.252, 18.794], [6.677, 5.31, 14.55], [4.435, 8.806, 17.768], [8.155, 3.944, 18.207], [8.833, 7.985, 22.557], [0.449, 7.826, 16.121], [5.331, 10.426, 22.5], [7.482, 9.542, 18.576], [0.083, 7.667, 20.739], [3.312, 2.875, 14.876], [3.346, 0.423, 16.31], [8.83, 10.427, 22.504], [3.602, 10.45, 18.365], [8.833, 1.299, 21.029], [3.582, 9.134, 22.128], [0.181, 7.767, 18.136], [1.832, 7.988, 22.558], [5.247, 1.045, 18.963], [6.954, 0.202, 17.204], [7.084, 10.384, 20.544], [3.581, 7.66, 20.742], [4.55, 5.69, 15.331], [10.226, 5.144, 16.868], [0.394, 0.362, 16.209], [6.813, 2.277, 18.104], [0.081, 2.418, 20.737], [0.097, 0.678, 18.145], [8.981, 6.606, 18.929], [7.083, 7.661, 20.74], [8.829, 5.176, 22.501], [1.8, 9.61, 15.795], [8.652, 1.191, 18.944], [0.094, 2.764, 17.754], [5.332, 2.734, 22.554], [3.578, 5.134, 20.548], [0.846, 4.501, 18.512], [5.68, 2.111, 16.435], [7.079, 5.135, 20.546], [3.581, 2.411, 20.74], [5.33, 5.176, 22.504], [3.58, 3.883, 22.131], [8.833, 2.735, 22.557], [1.829, 1.3, 21.026], [1.191, 4.982, 14.618], [5.332, 7.986, 22.554], [7.082, 3.882, 22.129], [1.832, 5.178, 22.51], [8.224, 2.27, 16.272], [7.736, 10.199, 14.841], [4.162, 4.696, 18.844], [3.757, 8.218, 15.174], [6.656, 5.651, 16.55], [8.645, 5.409, 14.568], [4.345, 1.648, 15.414], [9.241, 3.515, 16.891], [5.62, 3.792, 18.668], [7.053, 1.086, 15.622]]}, "structure_after_r2SCAN": {"cell_angstrom": [10.5, 10.5, 28.0], "elements": "Si O Si Si Si O O O O Si O O Si O O O O O Si O O Si O O Si Si O Si O Si O O O O Si O O Si O Si O O O Si Si O Si Si Si O Si O O O Si O O O O O O O O Si O O O O O Si O O O Hf Hf Hf Hf Hf Hf O Hf O Hf O O O O O Hf Hf O O O O Hf O O O Hf O O O O O Hf O O O O Hf Hf Hf Hf O O O O O O O O Hf O Hf O O O Hf O O O O Hf O O O O Hf O Hf O O Hf O O O Al O O O Al Al O Al", "tags": "1111011000111011111000110010011000100100011110010011110001100100001101111212212111112121222112222111121212112122121122111121122111221122222212221111111111", "positions_angstrom": [[7.409, 8.897, 14.025], [6.731, 9.336, 12.617], [5.66, 9.034, 11.481], [2.658, 7.872, 9.529], [8.864, 7.868, 6.601], [10.342, 2.309, 12.067], [0.235, 7.363, 12.674], [5.533, 2.681, 6.938], [7.373, 4.471, 6.298], [2.384, 2.802, 9.154], [2.634, 6.721, 13.26], [9.251, 4.105, 10.57], [5.202, 4.451, 11.855], [10.433, 10.126, 8.829], [5.159, 10.445, 10.844], [8.895, 1.167, 10.11], [8.996, 8.04, 10.711], [3.22, 1.601, 9.922], [7.808, 7.549, 9.682], [9.747, 3.645, 5.65], [7.304, 3.575, 8.742], [9.928, 2.061, 6.03], [6.059, 5.528, 12.695], [9.826, 10.096, 12.091], [4.35, 5.27, 9.058], [6.373, 3.944, 7.449], [1.996, 7.343, 10.882], [0.784, 9.171, 7.817], [3.167, 4.187, 8.939], [1.476, 6.476, 12.091], [0.928, 4.971, 11.796], [6.188, 0.344, 5.92], [8.029, 0.079, 7.765], [1.421, 7.861, 8.503], [0.172, 3.639, 11.169], [2.064, 2.247, 7.691], [4.922, 0.519, 8.272], [6.602, 2.218, 13.085], [10.311, 8.581, 6.68], [8.949, 4.845, 6.431], [3.718, 6.763, 9.138], [8.712, 8.089, 13.486], [6.587, 7.767, 14.862], [8.456, 4.604, 9.275], [4.11, 0.264, 9.65], [1.906, 10.106, 7.134], [2.13, 1.106, 6.557], [9.26, 1.106, 11.708], [5.07, 1.144, 6.772], [5.334, 5.141, 7.79], [3.389, 8.2, 13.576], [4.405, 8.355, 12.303], [3.222, 9.383, 9.599], [7.722, 5.95, 9.761], [7.746, 10.481, 6.159], [3.649, 1.097, 5.974], [9.071, 6.394, 5.926], [5.216, 4.951, 10.341], [5.795, 2.921, 11.881], [9.815, 1.931, 7.659], [0.899, 1.515, 5.559], [5.802, 1.186, 14.104], [9.45, 4.824, 7.988], [9.256, 0.728, 8.598], [8.181, 7.773, 8.086], [7.981, 8.925, 5.72], [3.701, 4.385, 12.43], [7.908, 1.452, 12.512], [8.751, 1.072, 5.442], [9.569, 8.475, 12.171], [6.406, 8.19, 10.263], [1.05, 3.1, 9.951], [1.876, 9.266, 17.92], [7.37, 9.096, 22.066], [3.285, 4.658, 14.334], [9.12, 6.512, 20.967], [5.617, 1.26, 20.965], [5.411, 7.356, 16.495], [5.618, 6.51, 20.968], [7.146, 7.805, 17.716], [7.4, 5.679, 18.348], [7.007, 3.392, 14.125], [10.508, 6.174, 14.99], [2.227, 9.325, 13.744], [2.116, 10.391, 22.436], [9.688, 9.305, 18.221], [0.373, 5.103, 20.488], [1.773, 6.432, 18.822], [0.369, 9.099, 22.067], [2.118, 6.51, 20.972], [0.365, 10.353, 20.483], [2.186, 1.128, 18.881], [2.936, 4.153, 18.07], [3.866, 10.348, 20.481], [0.369, 3.846, 22.069], [7.369, 2.373, 20.677], [2.116, 2.697, 22.492], [5.359, 6.22, 18.741], [6.849, 5.309, 14.499], [4.64, 8.762, 17.728], [8.412, 3.931, 18.116], [9.12, 7.948, 22.494], [0.705, 7.787, 16.07], [5.618, 10.389, 22.438], [7.744, 9.502, 18.509], [0.369, 7.629, 20.677], [3.522, 2.868, 14.902], [3.602, 0.392, 16.269], [9.116, 10.389, 22.442], [3.872, 10.44, 18.308], [9.12, 1.261, 20.966], [3.869, 9.096, 22.065], [0.46, 7.758, 18.083], [2.118, 7.95, 22.495], [5.535, 1.0, 18.911], [7.215, 0.171, 17.155], [7.37, 10.346, 20.481], [3.868, 7.622, 20.68], [4.696, 5.677, 15.309], [10.47, 5.102, 16.804], [0.649, 0.341, 16.167], [7.085, 2.259, 18.06], [0.368, 2.381, 20.674], [0.366, 0.651, 18.091], [9.258, 6.582, 18.864], [7.369, 7.623, 20.678], [9.115, 5.139, 22.438], [2.039, 9.576, 15.746], [8.926, 1.176, 18.886], [0.354, 2.735, 17.704], [5.618, 2.697, 22.491], [3.864, 5.096, 20.485], [1.1, 4.475, 18.453], [5.926, 2.09, 16.413], [7.366, 5.097, 20.483], [3.867, 2.374, 20.678], [5.616, 5.138, 22.441], [3.867, 3.845, 22.068], [9.12, 2.697, 22.494], [2.116, 1.262, 20.963], [1.327, 4.911, 14.525], [5.619, 7.948, 22.492], [7.368, 3.845, 22.066], [2.118, 5.14, 22.448], [8.486, 2.238, 16.198], [7.92, 10.171, 14.787], [4.431, 4.66, 18.785], [3.896, 8.183, 15.137], [6.826, 5.611, 16.498], [8.817, 5.462, 14.516], [4.572, 1.646, 15.407], [9.51, 3.47, 16.824], [5.884, 3.751, 18.658], [7.286, 1.071, 15.576]]}, "run_times": ["melt and quench of 2 cells with the learned potential PET-MAD, 64 runs (154 atoms): 1,910 to 7,190 s each on 4 vCPUs (AMD EPYC, Intel Xeon).", "r²SCAN relaxation, 128 runs (154 atoms): 103 to 840 s each on 16 vCPUs (AMD EPYC, Intel Xeon).", "HSE06 single point, 4 runs (154 atoms): 361 to 595 s each on 16 vCPUs (AMD EPYC)."]}